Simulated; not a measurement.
{"fragment": "SiN", "formula": "SiN", "face": "Mo₃Si(110)", "about": "Part of a survey of atoms and small clusters of C, B, Si and P, some with N or O, which a precursor or co-reactant might leave in the thermal atomic layer deposition of Mo3Si on itself. The slab was cut from the crystal at rev-vdW-DF2's lattice (a = 4.891 Å), and is 6.7 Å thick, with its lowest 44% of atoms held and Si outermost. In rev-vdW-DF2 it had the lowest surface energy of 15 endings of 5 low-index faces that aren't polar, each in its smallest cell, at chemical potentials midway between those of the film's equilibria with its two neighbouring solids. In rev-vdW-DF2's tests of this slab with Cl, CO and an adatom, a finer k-mesh than the energies' moved an energy of adsorption by up to 0.008 eV (0.5%), a wider cell (where the site was the same) by 0.005 eV (0.3%), and more held layers by 0.05 eV (3.1%), where the percentages are of those energies' mean size.", "method": "Plane-wave PAW DFT. rev-vdW-DF2 made the structures and vibrations, from starts that learned potentials proposed, and r²SCAN+rVV10, optB88-vdW and RPBE are single points on those structures. optB88-vdW is close kin to rev-vdW-DF2, so their agreement shows little, and RPBE has no dispersion, so it binds large fragments too weakly. A star marks what is adsorbed. Each fragment is alone in its cell on a clean face, where a film that grows is crowded and rough. Energies are electronic, with no zero-point energy unless they say so. The slab is Mo48Si24, with its lowest 32 atoms held, in a cell of 1.35 nm² by 22.5 Å, with a dipole correction. Its k-mesh is 2×2 shifted for structures and 3×3 shifted for energies, which are extrapolated from a Gaussian smearing of 0.2 eV. Each energy had a search for lower electronic states. rev-vdW-DF2's also tested for a magnet, and the other methods have spin only where it found one. Free molecules and solids were relaxed in rev-vdW-DF2 too, in cells and meshes of their own, and each method has one cutoff for them and the slab. Atoms count as bonded within 1.22 times the sum of their covalent radii plus 0.1 Å, and hollows of different stacking aren't told apart. Wavenumbers are with the slab held still, so by the reduced mass the stretch of a bond to one of its atoms is too low, by up to about half where that atom is much the lighter.", "search": "The learned potential PET-MAD relaxed 40 starts, which were made by docking it at random sites. It then tried 16 changes to the lowest. Another learned potential relaxed 48 more starts. DFT relaxed 5 of the proposed structures.", "known_errors": ["Against 9 binding energies of H, O and small molecules on Ru, Rh and Ir, derived from measurements, the mean absolute error was 0.33 eV (29% of the mean size) in rev-vdW-DF2, 0.49 (43%) in r²SCAN+rVV10, 0.33 (29%) in optB88-vdW and 0.29 (25%) in RPBE. In rev-vdW-DF2, all of them were too strong. RPBE's error is mostly that of NH₃ and two alkanes, which it binds too weakly or not at all. In rev-vdW-DF2, 7 differences between them of over 0.2 eV (0.61 on average) were 25% off, and 100% had the right sign. So rev-vdW-DF2 missed our pass mark (0.2 eV and 25%, with differences under 50% off and 85% right in sign). Trends between faces are barely tested. No measured case had a halogen, a precursor or a large ligand, or was on Mo or a compound.", "No measured case had B, Si, P, a bare cluster or a C–C scission, and the error in an energy of formation grows with each atom.", "A random 75 early fragments were searched again, about three times as hard and from another seed. In rev-vdW-DF2 that found a state over 0.1 eV lower (3% of a mean formation energy) in 6 of them, by at most 0.8 eV. The larger ones among them had had about 50 to 65 starts on PET-MAD, where later ones have 112."], "formation_energy_eV": {"reaction": "NH3(g) + SiH4(g) → SiN* + 3.5 H2(g)", "rev-vdW-DF2": -0.5, "r²SCAN+rVV10": -0.3, "optB88-vdW": -0.42, "RPBE": 0.25, "range": "0.75 eV, 204% of their mean size (0.20 eV without RPBE)", "signs": "differ, but only by RPBE's"}, "in_rev-vdW-DF2": {"bonded": "N to 2 Mo and 1 Si; Si to 3 Mo and 2 Si", "bonds_to_the_slab_Å": {"N1–Si(s)": [1.74], "N1–Mo(s)": [2.15, 2.23], "Si2–Si(s)": [2.45, 2.61], "Si2–Mo(s)": [2.83, 2.83, 3.01]}, "own_bonds_Å": {"N1–Si2": 1.78}, "bader_charge_e": -1.26, "bader_charges_e": {"N1": -1.97, "Si2": 0.71}, "work_function_eV": {"clean": 4.7, "with_it": 4.73}, "d_band_centre_of_the_bonded_atoms_when_clean_eV": -0.36, "largest_move_of_a_slab_atom_Å": 0.2, "wavenumbers_cm-1": "180 234 293 309 416 850", "poses_and_their_eV_above_it_on_the_structures_mesh": [["N to 2 Mo and 1 Si; Si to 3 Mo and 2 Si", 0.0], ["N to 2 Mo and 1 Si; Si to 2 Mo and 1 Si", 0.18], ["N to 2 Mo and 1 Si; Si to 1 Mo and 1 Si", 0.28], ["N to 3 Mo and 1 Si; Si to 3 Mo and 2 Si", 0.6]], "structure_Å": "N1 0.00 0.00 0.52; Si2 0.77 -1.51 1.08; Mo(s) -0.77 -0.80 -1.41; Mo(s) 1.72 0.51 -0.65; Si(s) -0.78 1.50 0.12; Mo(s) 1.21 -2.30 -1.60; Si(s) 3.19 -1.53 0.09; Si(s) -0.84 -3.06 0.09"}, "run_times": ["a search for a fragment's poses with the learned potential PET-MAD (74 atoms): 127 s on 16 vCPUs (AMD EPYC).", "relaxations with a learned potential, and not DFT (74 atoms): 5 s on one shared H100.", "rev-vdW-DF2 relaxation of a slab, 6 runs (72 to 74 atoms): 31 to 115 s each on 16 vCPUs (AMD EPYC, Intel Xeon).", "rev-vdW-DF2 single point on a slab, with a search for lower electronic states, 3 runs (72 to 74 atoms): 19 to 294 s each on 16 vCPUs (AMD EPYC).", "r²SCAN+rVV10 single point on a slab, with a search for lower electronic states, 2 runs (72 to 74 atoms): 95 to 165 s each on 16 vCPUs (AMD EPYC).", "optB88-vdW single point on a slab, with a search for lower electronic states, 2 runs (72 to 74 atoms): 30 to 67 s each on 16 vCPUs (AMD EPYC).", "RPBE single point on a slab, with a search for lower electronic states, 2 runs (72 to 74 atoms): 39 to 94 s each on 16 vCPUs (AMD EPYC, Intel Xeon).", "rev-vdW-DF2 force constants of an adsorbate by finite differences in the DFT code (74 atoms): 193 s on 16 vCPUs (AMD EPYC)."]}